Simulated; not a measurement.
{"formula": "CoGa2O4", "space_group": "Imma", "property": "the electronic and static permittivities, Born charges and optical vibrations at Γ", "method": {"name": "the dielectric response, starting from the crystal as relaxed in r²SCAN", "program": "our DFT code", "run_in": "PBEsol+U", "as_run": ["Perturbation theory here doesn't take r²SCAN with spin, so the crystal was relaxed again in PBEsol+U, with a U of 3.32 eV on Co. Its cell is then 0.4% larger, and its gap on the k-mesh is 1.04 eV."], "in_general": "Perturbation theory gives the electronic permittivity and Born charges, without dispersion corrections. Where it can't take the ground state's functional, the crystal is relaxed in another. Harmonic vibrations give the ions' part. Against measurements, r²SCAN's electronic permittivity was typically 5% off (HSE06's 2%), at worst 31% high or 66% low, and the top frequency 3%. Across 120 crystals, r²SCAN's static permittivity was typically 4% off below 20, and 21% above. Our DFT code gives the electrons' response and force constants. A repeat uses VASP. Our own scripts take slopes where VASP gives only forces or Berry phases, impose symmetry and sum rules, find the modes, and apply Gonze and Lee's formulas.", "caveats": ["In our tests on other crystals, without a U, PBEsol's electronic permittivity was typically 10% above measurement, and more at narrow gaps.", "The real crystal is a cubic spinel with somewhat over half its Co on octahedral sites, mixed with Ga, and the rest on tetrahedral ones. This is an ordered model with all of it on octahedral sites, in Imma, whose a and b axes lie at 45° to the cube's."]}, "notes": ["Our DFT code calculated the response to a field and the vibrations at Γ by perturbation theory in PBEsol+U, for the relaxed crystal, in its magnetic order."], "values": {"electronic_permittivity": 4.69, "static_permittivity": 11.4, "refractive_index": 2.167, "birefringence": 0.032, "lowest_optical_vibration_at_Γ_in_cm⁻¹": 136, "highest_vibration_at_Γ_without_the_longitudinal_shift_in_cm⁻¹": 688, "highest_vibration_at_Γ_with_the_longitudinal_shift_in_cm⁻¹": 688}, "structure": {"cell": {"a": 5.771, "b": 5.925, "c": 8.363}, "sites": [["Co", "4c", 0.25, 0.25, 0.25], ["Ga", "4a", 0, 0, 0], ["Ga", "4e", 0, 0.25, 0.6345], ["O", "8h", 0, 0.0052, 0.2351], ["O", "8i", 0.2351, 0.25, 0.9982]], "relaxed_in": "r²SCAN", "starting_structure": "a calculated one from the Alexandria database"}, "notes_on_the_results": {"notes": ["Perturbation theory here doesn't take r²SCAN with spin, so the crystal was relaxed again in PBEsol+U, with a U of 3.32 eV on Co. Its cell is then 0.4% larger, and its gap on the k-mesh is 1.04 eV. In our tests on other crystals, without a U, PBEsol's electronic permittivity was typically 10% above measurement, and more at narrow gaps.", "Electronic permittivity ε∞, with the ions held: 4.65 along a, 4.78 along b and 4.64 along c, with a mean of 4.69. Well below the gap and above the vibrations, the mean gives a refractive index of 2.167, and the birefringence is 0.032.", "Born charges in e, as means over directions: Co +2.06 (principal values +1.79, +2.18 and +2.20), Ga1 +3.25, Ga2 +3.06, O1 −2.06 (principal values −2.53, −1.90 and −1.76), O2 −2.12 (principal values −2.66, −1.94 and −1.76).", "Static permittivity, with the ions free and the cell held: 12.3 along a, 11.5 along b and 10.4 along c, with a mean of 11.4. Of the 6.69 that the ions add to the mean, 1.49 comes from the vibration at 368 cm⁻¹ (kinetic energy 63% O and 33% Co), 1.42 from that at 380 cm⁻¹ (64% O and 35% Ga) and 1.23 from that at 390 cm⁻¹ (70% O, 19% Co and 11% Ga). The lowest vibration that adds 0.1 or more is at 145 cm⁻¹ (67% Ga and 25% Co), and adds 0.10. The polar vibrations' mean frequency, weighted by what each adds and taken over inverse squares, is 323 cm⁻¹. That leaves out those under 145 cm⁻¹, which together add only 0.10.", "Optical vibrations at Γ, without the longitudinal shift, run from 136 to 688 cm⁻¹, and number 39. The lowest one's kinetic energy is 67% Ga and 26% Co, and the highest one's 100% O. With the field that a long polar wave brings, the polar vibrations reach 686 cm⁻¹ at most, so the highest frequency is still the 688 of one that isn't polar."]}, "run_times": {"this_calculation": ["Our DFT code, PBEsol+U single point, 2 runs (28 atoms, 36 k-points, spin-polarised): 18 to 26 s each on 4 vCPUs (AMD EPYC).", "Our DFT code, PBEsol+U single point (28 atoms, 150 k-points, spin-polarised): 35 s on 16 vCPUs (AMD EPYC).", "Our DFT code, PBEsol+U search for the lowest filling of the orbitals (28 atoms, 8 k-points, spin-polarised, light settings): 70 s on 4 vCPUs (AMD EPYC).", "Our DFT code, PBEsol+U relaxation (28 atoms, 36 k-points, spin-polarised, 6 steps): 46 s on 16 vCPUs (AMD EPYC).", "Our DFT code, PBEsol+U single point with band energies, 2 runs (28 atoms, 150 k-points, spin-polarised): 22 s (bands at 4 k-points) and 30 s (bands at 72 k-points) on 16 vCPUs (AMD EPYC).", "Our DFT code, PBEsol+U DFPT Γ-point phonons, permittivity and Born charges with their ground state (28 atoms, 90 k-points, 360-point k-mesh for the field's response in a reduced basis, spin-polarised): 1.8 h on 16 vCPUs (Intel Xeon).", "Together these used 30 vCPU-hours."]}}